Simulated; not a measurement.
{"formula": "RbPuSeS", "space_group": "R3m", "property": "magnetic ordering temperature, exchange couplings and magnons", "method": {"name": "r²SCAN+rVV10 fit to collinear orders' energies, with a classical Monte Carlo", "program": "The DFT code and UppASD 6.0.2", "known_error": "Our tests had too few crystals with such spins to give its error."}, "notes": ["These values belong to the calculated collinear order, which may well not be the real one, and another order would have others.", "The couplings are from the energies of collinear orders, with the relaxed crystal held. 14 runs were made, in cells of up to 16 atoms. The k-meshes have 40 to 100 points. The order's distortion, which is averaged out of the structure, is left out of these runs too. It lowers the calculated order, so the model can understate that order's stability and its ordering temperature.", "The Curie–Weiss temperature is much rougher than an ordering temperature, and can have the wrong sign where couplings compete.", "With the same couplings, quantum spins S would have mean-field and Curie–Weiss temperatures (S + 1)/S times as large as these classical ones.", "The remaining notes are on the crystal's structure and ground state.", "A partly filled 5f shell has several states in r²SCAN, and a calculation can end in one that is up to 0.1 eV per atom above the lowest, with another gap and another ranking of the magnetic orders.", "r²SCAN puts the filled 5f levels of plutonium too high and the empty ones too low, so the real gap may be much wider than r²SCAN's.", "r²SCAN+rVV10 can choose the wrong magnetic order, or give one to a crystal that really has none."], "caution": "Some of these results are doubtful; see the notes after them.", "structure": {"cell": {"a": 4.215, "c": 23.563}, "sites": [["Rb", "3a", 0, 0, 0], ["Pu", "3a", 0, 0, 0.1639], ["Se", "3a", 0, 0, 0.5667], ["S", "3a", 0, 0, 0.769]], "relaxed_in": "r²SCAN+rVV10", "starting_structure": "a calculated one from the Alexandria database"}, "values": {"curie_temperature_K": null}, "ground_state": {"method": "r²SCAN+rVV10", "program": "dft", "energy_above_hull_meV_per_atom": 31, "magnetic_order": "ferromagnetic", "kind_of_order_is_decided_in_this_method": false}, "notes_on_the_results": {"notes": ["Because of the f moments of Pu, none of the figures below is given as a value.", "They are fitted to E = −Σ J e·e over pairs of unit vectors, so a positive J favours parallel spins. There are 4 couplings, out to 8.4 Å, which take in those of longer bonds. Of the couplings, 1 is too small to tell from none, and taken as none. The fit misses the energies by 0.28 meV per spin, where those energies span 21 meV per spin. So large a misfit could hide weak couplings that matter, so the results are rough. The spins are Pu 5.0 μB, by the orders' net moments. Spin–orbit coupling is left out, and the functional describes the f moments of Pu badly, so what follows may be far from the truth. One of the orders lies 6.6 meV per spin below the calculated order.", "The chief couplings in meV, each with the first atom's number of such neighbours: Pu–Pu +4.41 (6 at 4.22 Å), −0.89 (6 at 7.30 Å), −3.02 (6 at 8.43 Å).", "All of one atom's couplings add up to: Pu +2.94 meV.", "Cooled in UppASD, the model ends in a spiral or canted state, 8.2 meV per spin below this order. That gain is 84.7% of the cooled state's energy. In that state the Pu–Pu pairs at 4.22 Å that are parallel in this order have a mean cosine of +0.44, and the Pu–Pu pairs at 8.43 Å that are parallel in this order have a mean cosine of −0.36.", "In a classical Monte Carlo (UppASD) the cooled state orders at 21 K, against 72 K in mean field. That state isn't the collinear order that was calculated. In one direction its order has next to no stiffness, since its layers or chains are hardly coupled or since couplings cancel, and a lone layer or chain of such spins never quite orders. So the Monte Carlo's figure is only an estimate: the temperature at which the order spreads across the finite sample that was simulated, or across one of its layers. Whether and where the real crystal orders would depend on its anisotropy and on quantum fluctuations, which are left out. The Curie–Weiss temperature is +11 K for these classical spins.", "The remaining notes are on the crystal's structure and ground state.", "The ground state's moments on plutonium are the spins alone, without the orbital moments that spin–orbit coupling brings. The real moments on plutonium, and their order, may be quite different, or they may vanish.", "The magnetic order is undecided, since the lowest states are too close to rank with confidence.", "A distortion to a lower symmetry strains the crystal by up to 0.6%, which is averaged out in the structure that is given."]}, "run_times": {"this_property": ["r²SCAN+rVV10 single point, 6 runs (8 atoms, spin-polarised): from 2.7 min (80 k-points) to 13 min (100 k-points) on 4 vCPUs (Intel Xeon), summing to 37 min.", "r²SCAN+rVV10 single point, 8 runs (16 atoms, spin-polarised): from 2.3 min to 11 min (both of those: 48 k-points) on 16 vCPUs (Intel Xeon), summing to 35 min.", "UppASD, classical Heisenberg Monte Carlo temperature scan with the model's ground state (1 spin and 9 couplings per cell, supercells of some thousands of spins): 58 s on 16 vCPUs (AMD EPYC).", "Together these used 12 vCPU-hours."]}}